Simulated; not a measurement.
{"formula": "K4Mg2PbSn", "space_group": "Amm2", "property": "relaxed structure and formation energy", "method": {"name": "r²SCAN", "program": "dft", "known_error": "On alloys and other crystals with few anions or none in our tests, it missed measured formation enthalpies by 0.05 eV per atom and volumes by 1.5% on average. Its competing phases and elements may have used any of our builds. Put on one zero, their energies agreed within 0.13 meV per atom in nine of ten, but about one magnetic run in fifty ended in another state."}, "notes": ["A learned potential took the relaxation's first steps, and DFT finished it. No distortion of lower symmetry was looked for, except any that an order of spins or orbitals brings, so the crystal may be unstable against one.", "The values with spin–orbit coupling rest on a further run, with no atom moved. All the others leave it out.", "The hull is built from a list of measured and predicted phases of these elements, in the same method. Most of those were relaxed by a learned potential and then loosely by DFT, which in a few left the potential's cell as it was.", "Without spin–orbit coupling, which lowers free atoms of Tl, Pb, Bi and Po, the cohesive energy is too high.", "A label such as K1 counts that element's sites, in the structure's order.", "The formation energy is relative to bcc K, hcp Mg, fcc Pb and grey Sn.", "Our list of phases has no other structure of this formula, so none was compared.", "Without spin–orbit coupling, the gap in r²SCAN of a compound of Pb, Bi or Po can be far wider than the real one, as it is in PbTe and Bi₂Te₃."], "caution": "Some of these results are doubtful; see the notes after them.", "values": {"formation_energy_eV_per_atom": -0.244, "energy_above_hull_meV_per_atom": 0, "cohesive_energy_eV_per_atom": 1.86, "band_gap_eV": 0.25, "gap_is_direct": false, "least_direct_gap_eV": 0.52, "density_g_per_cm3": 2.79, "volume_Å3_per_atom": 39.55, "magnetic_order": "none", "formation_energy_with_spin_orbit_eV_per_atom": -0.253, "band_gap_with_spin_orbit_eV": 0.23, "least_direct_gap_with_spin_orbit_eV": 0.39, "dimensions_of_bonding": 3, "is_polar": true, "nearest_neighbours_Å": {"Mg–Sn": 2.79, "Mg–Pb": 2.83, "K–K": 3.77, "K–Sn": 3.79}, "neighbours": {"K1": "7 K (5 at 3.77 to 4.19 and 2 at 4.73 Å), 2 Pb at 3.80 and 3.81 Å, 2 Sn at 3.87 Å and 4 Mg (2 at 4.02 and 2 at 4.18 Å)", "K2": "2 Sn at 3.79 and 3.81 Å, 7 K (5 at 3.81 to 4.19 and 2 at 4.72 Å), 2 Pb at 3.88 Å and 4 Mg (2 at 4.07 and 2 at 4.15 Å)", "Mg": "1 Sn at 2.79 Å, 1 Pb at 2.83 Å (Sn–Mg–Pb 180°), 2 Mg at 3.25 and 3.27 Å and 8 K at 4.02 to 4.18 Å", "Pb": "2 Mg at 2.83 Å (71° apart) and 8 K (2 at 3.80, 2 at 3.81 and 4 at 3.88 Å)", "Sn": "2 Mg at 2.79 Å (71° apart) and 8 K (2 at 3.79, 2 at 3.81 and 4 at 3.87 Å)"}, "lowest_mixture_of_other_formulas": [{"formula": "K2MgPb", "space_group": "Cmcm", "share_of_atoms": 0.5, "formation_energy_eV_per_atom": -0.24, "structure_is_from": "OQMD"}, {"formula": "K2MgSn", "space_group": "Cmcm", "share_of_atoms": 0.5, "formation_energy_eV_per_atom": -0.247, "structure_is_from": "OQMD"}], "energy_above_that_mixture_meV_per_atom": 0}, "structure": {"cell": {"a": 6.512, "b": 11.063, "c": 8.783}, "sites": [["K", "4d", 0, 0.1703, 0], ["K", "4e", 0.5, 0.172, 0.2743], ["Mg", "4c", 0.2509, 0, 0.6403], ["Pb", "2a", 0, 0, 0.3776], ["Sn", "2b", 0.5, 0, 0.8985]], "relaxed_in": "r²SCAN", "before_relaxation": {"source": "a calculated one from the Open Quantum Materials Database", "space_group": "Amm2", "cell": {"a": 6.539, "b": 11.07, "c": 8.865}, "sites": [["K", "4d", 0, 0.1722, 0], ["K", "4e", 0.5, 0.1724, 0.2772], ["Mg", "4c", 0.2508, 0, 0.6397], ["Pb", "2a", 0, 0, 0.3758], ["Sn", "2b", 0.5, 0, 0.9]]}}, "notes_on_the_results": {"notes": ["With a gap as narrow as this crystal's, r²SCAN can put the wrong valley lowest, as it does in Ge.", "No moments survive from a start with parallel spins.", "The band gap is indirect, from the zone-boundary point k = (0, 1, 0) to Γ. The least direct gap lies at Γ. Here k is in the reciprocal axes of the conventional cell.", "Spin–orbit coupling changes the gap by at most a third, and on average narrows the direct gaps by under a third of the least one, so the bands are taken not to be inverted by it."]}, "run_times": {"relaxation_and_ground_state": ["The learned potential PET-MAD, first guess at the structure, which DFT may not use (8 atoms): 9 s on 4 vCPUs (AMD EPYC).", "r²SCAN single point, 4 runs (8 atoms, 36 k-points): from 11 s (light settings) to 28 s (spin-polarised) on 4 vCPUs (Intel Xeon), summing to 68 s.", "r²SCAN relaxation (8 atoms, 72 k-points, 6 steps): 34 s on 4 vCPUs (Intel Xeon).", "r²SCAN relaxation (8 atoms, 144 k-points, 4 steps): 16 s on 16 vCPUs (Intel Xeon).", "r²SCAN single point with band energies (8 atoms, 105 k-points, bands at 91 k-points): 15 s on 16 vCPUs (Intel Xeon).", "r²SCAN single point with band energies (8 atoms, 105 k-points, bands at 9 k-points): 23 s on 4 vCPUs (Intel Xeon).", "r²SCAN+SOC single point with band energies, 2 runs (8 atoms, 36 k-points): 12 s (with a search for the band edges over many further k-points) and 18 s (bands at 11 k-points) on 16 vCPUs (Intel Xeon).", "Together these used 25 vCPU-minutes."]}}